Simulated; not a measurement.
{"formula": "CsBaNbO4", "space_group": "P2_1/m", "property": "band gap", "method": {"name": "HSE06, without phonons or spin–orbit coupling, but for the values that name the coupling", "program": "dft"}, "notes": ["HSE06's band edges were sought on its k-mesh, at points where the ground state's bands lie at or near their edges, and where its own levels pointed to a narrower gap. So a place that symmetry doesn't fix is usually taken from those bands, and is only rough.", "Coordinates of k are in the reciprocal axes of the conventional cell."], "values": {"band_gap_eV": 5.92, "gap_type": "indirect", "valence_top_at": "near k = (0.33, 0, 0.33)", "conduction_bottom_at": "Γ", "least_direct_gap_eV": 5.96, "least_direct_gap_at": "Γ", "band_gap_with_spin_orbit_eV": 5.92}, "structure": {"cell": {"a": 6.715, "b": 6.341, "c": 7.913, "beta": 106.93}, "sites": [["Cs", "2e", 0.2042, 0.25, 0.4306], ["Ba", "2e", 0.2857, 0.25, 0.9359], ["Nb", "2e", 0.7528, 0.25, 0.8309], ["O", "2e", 0.9366, 0.25, 0.0541], ["O", "2e", 0.9172, 0.25, 0.6796], ["O", "4f", 0.4258, 0.5209, 0.1913]], "relaxed_in": "r²SCAN+rVV10", "starting_structure": "a calculated one from the Alexandria database"}, "ground_state": {"method": "r²SCAN+rVV10", "program": "dft", "energy_above_hull_meV_per_atom": 109, "band_gap_eV": 4.91, "magnetic_order": "none"}, "notes_on_the_results": {"notes": ["Spin–orbit coupling doesn't change the gap in r²SCAN on this structure, and so is taken not to change HSE06's."], "on_the_method": {"known_error": "In our tests on 35 oxides of early transition metals to which it gave over 4 eV, HSE06's gap was always wider than the measured one, mostly an edge of absorption, by 1.0 eV on average."}}, "run_times": {"this_property": ["HSE06 single point with band energies (14 atoms, 3×3×3 k-mesh, bands at 8 k-points): 19 s on 16 vCPUs (Intel Xeon).", "r²SCAN single point, 2 runs (14 atoms): 9 s (30 k-points) and 26 s (120 k-points) on 4 vCPUs (Intel Xeon).", "r²SCAN single point with band energies (14 atoms, 30 k-points, bands at 76 k-points): 15 s on 16 vCPUs (Intel Xeon).", "r²SCAN single point with band energies (14 atoms, 30 k-points, bands at 20 k-points): 16 s on 4 vCPUs (Intel Xeon).", "r²SCAN+SOC single point with band energies (14 atoms, 30 k-points, with a search for the band edges over many further k-points): 24 s on 16 vCPUs (Intel Xeon).", "Together these used 19 vCPU-minutes.", "Of these, the runs added for a study of the band edges with spin–orbit coupling (methods run: r²SCAN, r²SCAN+SOC) used 14 vCPU-minutes.", "A calculation may also rest on runs that weren't added for it."]}}